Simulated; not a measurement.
{"formula": "AgIn3Bi", "space_group": "P2_1/m", "property": "electric field gradients and quadrupole couplings", "method": {"name": "r²SCAN+rVV10", "program": "dft", "known_error": "In our tests on 74 crystals, 83 quadrupole couplings of various elements lay typically 10% from the measured ones, and within 25% four times in five, though small ones can be far off."}, "notes": ["The gradients are for atoms at rest. Vzz is the tensor's principal value of largest size. A coupling is the size of eQVzz/h, for the isotope's tabulated quadrupole moment Q (Stone, IAEA, INDC(NDS)-0833, 2021, and for Bi arXiv:2503.19488). A site's number counts its element's sites in the structure's order. The gradients are calculated with harder PAW data than usual, which can change the gradients at elements other than Bi by about a tenth.", "Spin–orbit coupling is left out, which can move the gradients at and beside In and Bi. In our tests it moved some heavy elements' by next to nothing, and Bi's in Bi₂Se₃ by over half."], "caution": "Some of these results are doubtful; see the notes after them.", "structure": {"cell": {"a": 8.985, "b": 3.441, "c": 9.03, "beta": 114.79}, "sites": [["Ag", "2e", 0.015, 0.25, 0.2525], ["In", "2e", 0.1629, 0.25, 0.619], ["In", "2e", 0.169, 0.25, 0.021], ["In", "2e", 0.4917, -0.25, 0.1422], ["Bi", "2e", 0.6776, 0.25, 0.6027]], "relaxed_in": "r²SCAN+rVV10", "starting_structure": "a calculated one from the Alexandria database"}, "values": {"sites": {"Ag": {"Vzz_1e21_V_per_m2": 3.39, "asymmetry": 0.99}, "In1": {"Vzz_1e21_V_per_m2": -4.86, "asymmetry": 0.85, "isotope": "115In", "quadrupole_coupling_size_MHz": 90.7, "highest_NQR_line_MHz": 14.2}, "In2": {"Vzz_1e21_V_per_m2": -2.22, "asymmetry": 0.16, "isotope": "115In", "quadrupole_coupling_size_MHz": 41.4, "highest_NQR_line_MHz": 6.88}, "In3": {"Vzz_1e21_V_per_m2": -6.51, "asymmetry": 0.23, "isotope": "115In", "quadrupole_coupling_size_MHz": 122, "highest_NQR_line_MHz": 20.2}, "Bi": {"Vzz_1e21_V_per_m2": 24.1, "asymmetry": 0.9, "Vzz_axis": "along b", "isotope": "209Bi", "quadrupole_coupling_size_MHz": 246, "highest_NQR_line_MHz": 38.2}}}, "ground_state": {"method": "r²SCAN+rVV10", "program": "dft", "energy_above_hull_meV_per_atom": 91, "magnetic_order": "none"}, "notes_on_the_results": {"notes": ["By Löwdin's projections, Bi's p orbital along the axis of Vzz holds 0.96 electrons, and the two across it 1.06 each on average. These counts move charge from anions to cations, so they compare only between sites with like neighbours, and to about 0.03 electron. In our tests an imbalance of under 0.2 electron followed the gradient poorly.", "At Ag, In1, In2 and In3, a coarser mesh of k-points may change the gradient by up to a quarter, or by 0.04 × 10²¹ V/m² where it is small.", "Where the asymmetry is near 1, Vzz's sign and axis say little.", "The remaining notes are on the crystal's structure and ground state.", "The crystal's relaxation moved far from the starting structure."]}, "run_times": {"this_property": ["r²SCAN+rVV10 single point with electric field gradients, 2 runs (10 atoms, 800 eV cutoff): 61 s (780 k-points) and 78 s (1,536 k-points) on 16 vCPUs (AMD EPYC).", "r²SCAN+rVV10 single point (10 atoms, 350 k-points): 19 s on 16 vCPUs (AMD EPYC).", "Together these used 42 vCPU-minutes."]}}